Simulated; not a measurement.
{"formula": "C3H9Cl3N2Si", "space_group": "P2_1/c", "property": "electric field gradients and quadrupole couplings", "method": {"name": "r²SCAN+rVV10", "program": "dft", "known_error": "In our tests on 74 crystals, 83 quadrupole couplings of various elements lay typically 10% from the measured ones, and within 25% four times in five, though small ones can be far off."}, "notes": ["The gradients are for atoms at rest. Vzz is the tensor's principal value of largest size. A coupling is the size of eQVzz/h, for the isotope's tabulated quadrupole moment Q (Stone, IAEA, INDC(NDS)-0833, 2021). A site's number counts its element's sites in the structure's order.", "Our tests had no ²H, and no ¹⁴N in a molecule. Where water or a CH₃, NH₃ or NH₄ group turns, a measured coupling is an average, and can be far smaller.", "The remaining notes are on the crystal's structure and ground state.", "In a crystal of molecules, the gap in r²SCAN+rVV10 was typically 35 to 45% narrower than by G₀W₀ in our tests."], "values": {"sites": {"N1": {"Vzz_1e21_V_per_m2": -13.3, "asymmetry": 0.47, "isotope": "14N", "quadrupole_coupling_size_MHz": 6.56, "highest_NQR_line_MHz": 5.68}, "N2": {"Vzz_1e21_V_per_m2": -12.4, "asymmetry": 0.59, "isotope": "14N", "quadrupole_coupling_size_MHz": 6.12, "highest_NQR_line_MHz": 5.5}, "H1": {"Vzz_1e21_V_per_m2": 2.68, "asymmetry": 0.07, "isotope": "2H", "quadrupole_coupling_size_MHz": 0.185, "highest_NQR_line_MHz": 0.142}, "H2": {"Vzz_1e21_V_per_m2": 2.79, "asymmetry": 0.06, "isotope": "2H", "quadrupole_coupling_size_MHz": 0.192, "highest_NQR_line_MHz": 0.147}, "H3": {"Vzz_1e21_V_per_m2": 2.71, "asymmetry": 0.07, "isotope": "2H", "quadrupole_coupling_size_MHz": 0.187, "highest_NQR_line_MHz": 0.144}, "H4": {"Vzz_1e21_V_per_m2": 2.78, "asymmetry": 0.06, "isotope": "2H", "quadrupole_coupling_size_MHz": 0.192, "highest_NQR_line_MHz": 0.147}, "H5": {"Vzz_1e21_V_per_m2": 2.78, "asymmetry": 0.07, "isotope": "2H", "quadrupole_coupling_size_MHz": 0.192, "highest_NQR_line_MHz": 0.148}, "H6": {"Vzz_1e21_V_per_m2": 2.67, "asymmetry": 0.06, "isotope": "2H", "quadrupole_coupling_size_MHz": 0.184, "highest_NQR_line_MHz": 0.141}, "H7": {"Vzz_1e21_V_per_m2": 2.77, "asymmetry": 0.07, "isotope": "2H", "quadrupole_coupling_size_MHz": 0.191, "highest_NQR_line_MHz": 0.147}, "H8": {"Vzz_1e21_V_per_m2": 2.67, "asymmetry": 0.06, "isotope": "2H", "quadrupole_coupling_size_MHz": 0.184, "highest_NQR_line_MHz": 0.141}, "H9": {"Vzz_1e21_V_per_m2": 2.76, "asymmetry": 0.06, "isotope": "2H", "quadrupole_coupling_size_MHz": 0.191, "highest_NQR_line_MHz": 0.146}, "Si": {"Vzz_1e21_V_per_m2": -4.76, "asymmetry": 0.59}, "C1": {"Vzz_1e21_V_per_m2": 2.88, "asymmetry": 0.02}, "C2": {"Vzz_1e21_V_per_m2": 2.48, "asymmetry": 0.11}, "C3": {"Vzz_1e21_V_per_m2": 2.53, "asymmetry": 0.11}, "Cl1": {"Vzz_1e21_V_per_m2": 19.8, "asymmetry": 0.02, "Vzz_axis": "towards a neighbouring Si", "isotope": "35Cl", "quadrupole_coupling_size_MHz": 39.2, "highest_NQR_line_MHz": 19.6}, "Cl2": {"Vzz_1e21_V_per_m2": 19.9, "asymmetry": 0.05, "Vzz_axis": "towards a neighbouring Si", "isotope": "35Cl", "quadrupole_coupling_size_MHz": 39.3, "highest_NQR_line_MHz": 19.7}, "Cl3": {"Vzz_1e21_V_per_m2": 19.0, "asymmetry": 0.04, "Vzz_axis": "towards a neighbouring Si", "isotope": "35Cl", "quadrupole_coupling_size_MHz": 37.6, "highest_NQR_line_MHz": 18.8}}}, "structure": {"cell": {"a": 7.384, "b": 11.317, "c": 10.546, "beta": 105.08}, "sites": [["N", "4e", 0.0524, 0.2372, 0.3003], ["N", "4e", 0.0857, 0.6774, 0.299], ["H", "4e", 0.0229, 0.1752, 0.0338], ["H", "4e", 0.0237, 0.1045, 0.695], ["H", "4e", 0.0655, 0.0444, 0.1324], ["H", "4e", 0.1229, 0.0862, 0.4162], ["H", "4e", 0.1616, 0.5765, 0.4675], ["H", "4e", 0.2175, 0.192, 0.6791], ["H", "4e", 0.2286, 0.1162, 0.8278], ["H", "4e", 0.278, 0.1153, 0.3154], ["H", "4e", 0.2869, 0.2039, 0.4551], ["Si", "4e", 0.286, 0.6971, 0.2562], ["C", "4e", 0.0346, 0.6154, 0.405], ["C", "4e", 0.135, 0.1637, 0.7466], ["C", "4e", 0.1929, 0.1556, 0.3751], ["Cl", "4e", 0.2846, 0.6246, 0.0779], ["Cl", "4e", 0.361, 0.63, 0.747], ["Cl", "4e", 0.4976, 0.6173, 0.3945]], "relaxed_in": "r²SCAN+rVV10", "starting_structure": "a measured one from the Crystallography Open Database"}, "ground_state": {"method": "r²SCAN+rVV10", "program": "dft", "energy_above_hull_meV_per_atom": 233, "magnetic_order": "none"}, "notes_on_the_results": {"notes": ["By Löwdin's projections, Cl1's p orbital along the axis of Vzz holds 1.56 electrons, and the two across it 1.91 each on average; Cl2's p orbital along the axis of Vzz holds 1.56 electrons, and the two across it 1.91 each on average; Cl3's p orbital along the axis of Vzz holds 1.57 electrons, and the two across it 1.91 each on average. These counts move charge from anions to cations, so they compare only between sites with like neighbours, and to about 0.03 electron. In our tests such counts followed large changes of a gradient, but not always those of about 10%."]}, "run_times": {"this_property": ["r²SCAN+rVV10 single point with electric field gradients (72 atoms, 48 k-points): 50 s on 16 vCPUs (Intel Xeon).", "r²SCAN+rVV10 single point (72 atoms, 48 k-points): 56 s on 16 vCPUs (Intel Xeon).", "Together these used 28 vCPU-minutes."]}}